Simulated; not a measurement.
{"formula": "SrCl2·6H2O", "space_group": "P321", "property": "Seebeck coefficient against doping and temperature", "of": {"carriers": "electrons"}, "method": {"name": "Boltzmann equation at a constant relaxation time, on r²SCAN's bands with spin–orbit coupling and without rVV10", "program": "The DFT code and BoltzTraP2 26.3.1", "known_error": "In our only tests with gaps over 1 eV in r²SCAN, on three oxides and TiCoSb, whose gaps reach 2.2 eV, it fell short of all 14 measured coefficients, typically by a third."}, "notes": ["BoltzTraP2 interpolated the bands from 80 k-points that symmetry leaves distinct, and misses further points near the edges by about 1 meV.", "Each mass is that of one parabolic band with as many electrons and the same conductivity or Seebeck coefficient.", "The values without an axis are for grains of all orientations side by side.", "While one sign of carrier conducts, the coefficient depends on how the relaxation time changes with energy, and not on its length. The second set of values has scattering in proportion to the density of states, which in doped crystals missed measurements by more, nearly always falling short, and sometimes had the wrong sign.", "The highest power factor is sought among the dopings of 10¹⁷ to 10²¹ per cm³ that give the coefficient the carriers' own sign, and leave the Fermi level within 0.5 eV of the gap.", "Doping only moves the Fermi level in the static crystal's bands, which is crude at 10²¹ per cm³. Phonon drag and polarons are left out, and whether the crystal can be so doped or so heated isn't calculated.", "The remaining notes are on the crystal's structure and ground state.", "The gap in r²SCAN+rVV10 is typically 20 to 30% too narrow, by our tests."], "caution": "Some of these results are doubtful; see the notes after them.", "structure": {"cell": {"a": 7.886, "c": 4.013}, "sites": [["Sr", "1a", 0, 0, 0], ["O", "3e", 0.3245, 0, 0], ["O", "3f", 0.7768, 0, 0.5], ["H", "6g", 0.0981, 0.4472, 0.0998], ["H", "6g", 0.1129, 0.7576, 0.5185], ["Cl", "2d", "1/3", "2/3", 0.4273]], "relaxed_in": "r²SCAN+rVV10", "starting_structure": "a measured one from the Crystallography Open Database"}, "values": {"net_doping_per_cm3": [1e+18, 1e+19, 1e+20, 1e+21], "seebeck_coefficient_microvolt_per_K": {"300 K": [-396, -206, -64, null], "600 K": [-486, -290, -118, null], "900 K": [-539, -342, -160, null]}, "seebeck_coefficient_with_scattering_by_density_of_states_microvolt_per_K": {"300 K": [-346, -163, -41, null], "600 K": [-437, -244, -82, null], "900 K": [-489, -293, -117, null]}, "seebeck_coefficient_by_axis_microvolt_per_K": {"a": {"300 K": [-395, -206, -64, null], "600 K": [-486, -290, -118, null], "900 K": [-539, -342, -159, null]}, "c": {"300 K": [-396, -206, -64, null], "600 K": [-486, -290, -118, null], "900 K": [-539, -342, -160, null]}}, "conductivity_over_relaxation_time_1e18_per_ohm_m_s": {"300 K": [0.059, 0.59, 5.7, null], "600 K": [0.058, 0.58, 5.6, null], "900 K": [0.056, 0.56, 5.5, null]}, "conductivity_over_relaxation_time_by_axis_1e18_per_ohm_m_s": {"a": {"300 K": [0.06, 0.59, 5.7, null], "600 K": [0.058, 0.58, 5.6, null], "900 K": [0.057, 0.56, 5.5, null]}, "c": {"300 K": [0.059, 0.59, 5.6, null], "600 K": [0.057, 0.57, 5.5, null], "900 K": [0.056, 0.56, 5.4, null]}}, "fermi_level_above_the_conduction_band_bottom_eV": {"300 K": [-0.05, 0.02, 0.16, null], "600 K": [-0.16, -0.04, 0.15, null], "900 K": [-0.29, -0.11, 0.12, null]}, "conductivity_mass_in_electron_masses": {"300 K": [0.47, 0.48, 0.5, null], "600 K": [0.49, 0.49, 0.5, null], "900 K": [0.5, 0.5, 0.51, null]}, "seebeck_mass_in_electron_masses": {"300 K": [0.47, 0.47, 0.47, null], "600 K": [0.47, 0.47, 0.48, null], "900 K": [0.47, 0.47, 0.48, null]}, "highest_power_factor_over_relaxation_time_1e10_W_per_m_K2_s": {"300 K": 2.8, "600 K": 7.9, "900 K": 14}, "doping_at_that_power_factor_per_cm3": {"300 K": 3e+19, "600 K": 8e+19, "900 K": 1e+20}, "seebeck_coefficient_at_that_power_factor_microvolt_per_K": {"300 K": -131, "600 K": -133, "900 K": -136}, "gap_of_these_bands_eV": 5.61}, "ground_state": {"method": "r²SCAN+rVV10", "program": "dft", "energy_above_hull_meV_per_atom": 0, "magnetic_order": "none"}, "notes_on_the_results": {"notes": ["The bands have a gap of 5.61 eV, against a gap of 5.62 eV without spin–orbit coupling.", "Within 0.3 eV of their bottom, the conduction bands have minima at Γ (one valley).", "A null Seebeck coefficient at one doping is where the Fermi level would lie over 0.5 eV beyond the gap, which wasn't calculated."]}, "run_times": {"this_property": ["r²SCAN single point, 2 runs (21 atoms): 9 s (45 k-points) and 10 s (243 k-points) on 4 vCPUs (AMD EPYC).", "r²SCAN single point with band energies (21 atoms, 45 k-points, bands at 54 k-points): 6 s on 16 vCPUs (AMD EPYC).", "r²SCAN single point with band energies (21 atoms, 45 k-points, bands at 3 k-points): 5 s on 4 vCPUs (AMD EPYC).", "r²SCAN+SOC single point with band energies, 3 runs (21 atoms, 45 k-points): from 13 s (bands at 11 k-points) to 27 s (bands at 31 k-points) on 16 vCPUs (Intel Xeon), summing to 66 s.", "BoltzTraP2, band interpolation and Boltzmann transport (21 atoms, 20 bands, 80 irreducible k-points): 6 s on 4 vCPUs (AMD EPYC).", "BoltzTraP2, band interpolation and search for valleys (21 atoms, 20 bands, 80 irreducible k-points): 2 s on 4 vCPUs (AMD EPYC).", "Together these used 21 vCPU-minutes."]}}